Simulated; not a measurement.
{"formula": "CaAu5Zn", "space_group": "I-4m2", "property": "optical response and colour of a metal", "method": {"name": "r²SCAN", "program": "dft", "known_error": "In our tests on 21 metals, its reflectance near 633 nm missed the measured one by 4 percentage points in the median, but by 19 to 28 in copper, TiN and AuAl₂, and in an earlier test by 38 in VN."}, "notes": ["The spectrum is that of independent particles, without local fields or spin–orbit coupling. The free electrons' damping isn't calculated, but taken as 0.1 eV. The transitions between bands are smeared by 0.1 eV, and their lifetimes, which would smooth peaks and dips, are left out.", "A reflectance is a flat surface's at normal incidence, and the colour is that of its mirror reflection in daylight. They and ε are means over polarisations. The film is free-standing and has that mean ε, and the sunlight is AM1.5G. The sphere is far smaller than the wavelength, and a value for a range is a mean over photon energy.", "r²SCAN puts the filled d bands of Au too high, so any transitions from them begin too low, in a true metal by some tenths of an eV.", "The lowest plasmon is taken as the first energy at which ε₁ rises through zero with an ε₂ under 2, or under 5 if that zero is sharp."], "values": {"unscreened_plasma_energy_of_free_electrons_eV": 5.16, "least_unscreened_plasma_energy_over_polarisations_eV": 4.78, "polarisation_of_plasmon_and_onset": "across c", "lowest_plasmon_eV": null, "interband_onset_eV": null, "reflectance_percent": {"450 nm": 56, "550 nm": 71, "633 nm": 72, "650 nm": 71}, "permittivity_at_633_nm": {"ε1": -12, "ε2": 20}, "interband_ε2": {"0.5 eV": 71, "0.75 eV": 46, "1 eV": 37, "1.25 eV": 36, "1.5 eV": 28, "2 eV": 19, "3 eV": 6.7, "5 eV": 5.6}, "plasmonic_quality_−ε1/ε2_at_633_nm": 0.62, "colour_CIELAB": {"L*": 87, "a*": -2, "b*": 12, "C*": 12}, "sunlight_absorbed_by_an_opaque_piece_percent": 31, "daylight_through_a_10_nm_film_percent": 29, "width_of_hyperbolic_range_eV": 0.0, "absorption_of_a_small_sphere_in_water_um2_per_um3": {"400 to 700 nm": 26, "700 to 1350 nm": 4.0}, "mean_interband_ε2_from_800_to_2500_nm": 41}, "structure": {"cell": {"a": 7.077, "c": 5.283}, "sites": [["Ca", "2a", 0, 0, 0], ["Au", "2c", 0, 0.5, 0.25], ["Au", "8g", 0.3024, 0.3024, 0], ["Zn", "2d", 0, 0.5, 0.75]], "relaxed_in": "r²SCAN", "starting_structure": "a calculated one, made by putting other elements into a structure from the Materials Project or the Crystallography Open Database and relaxing it with the learned potential PET-OMat"}, "ground_state": {"method": "r²SCAN", "program": "dft", "energy_above_hull_meV_per_atom": 0, "magnetic_order": "none"}, "notes_on_the_results": {"notes": ["The free electrons' plasma energy is 5.16 eV (5.3 across c and 4.8 along c). The plasmon is given for light polarised across c, where the crystal conducts best. That polarisation's ε₁ first rises through zero at 3.44 eV, but with an ε₂ of 6.4 that is too damped to count as a plasmon. That polarisation has no plasmon up to 22 eV.", "For light polarised across c, the ε₂ of the transitions between bands is already over 1 at 0.3 eV, the lowest energy that is looked at, so no onset is given.", "At 633 nm, by axis, ε is −16 + 13i across c and −4.3 + 33i along c. Depending on the polarisation, it reflects 76% across c and 64% along c, a contrast of 12 points.", "The absorption of a small sphere of it in water has no strong, clear peak between 0.5 and 5 eV, but rises to 85 μm² per μm³ by 5 eV. The sphere's plasmon needs ε₁ near −3.5 and a small ε₂.", "From 3.45 eV to 3.92 eV, ε₁ is negative for one polarisation and positive for another, and that is the widest of several such stretches. But to count as hyperbolic it has to be larger in size than ε₂ in both, and no such range is 0.05 eV wide. Within that stretch it comes nearest at 3.68 eV, where ε is 0.43 + 7.2i across c and −2.5 + 6.4i along c."]}, "run_times": {"this_property": ["r²SCAN single point with independent-particle optics (7 atoms, 8×8×8 k-mesh, 44 empty bands): 14 min on 4 vCPUs (AMD EPYC)."]}}